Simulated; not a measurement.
{"formula": "VPt8Zn2", "space_group": "C2/m", "property": "relaxed structure and formation energy", "method": {"name": "r²SCAN", "program": "our DFT code", "known_error": "On magnetic metals in our tests, it missed measured formation enthalpies by 0.08 eV per atom and volumes by 2% on average. Its competing phases and elements may have used any of our builds. Put on one zero, their energies agreed within 0.13 meV per atom in nine of ten, but about one magnetic run in fifty ended in another state."}, "notes": ["A learned potential took the relaxation's first steps, and DFT finished it. No distortion of lower symmetry was looked for, except any that an order of spins or orbitals brings, so the crystal may be unstable against one.", "The values with spin–orbit coupling rest on a further run, with no atom moved and the spins started along c. All the others leave it out. In our tests on six compounds, our DFT code and VASP differed by 0.01 eV per atom on average in the coupling's effect on the formation energy.", "The hull is built from a list of measured and predicted phases of these elements, in the same method. Most of those were relaxed by a learned potential and then loosely by DFT, which in a few left the potential's cell as it was.", "In our tests the cohesive energies of 22 transition metals missed by 0.4 eV per atom on average, and a compound carries its elements' errors in proportion.", "The states at the Fermi level are averaged over about 0.1 eV.", "A label such as Pt1 counts that element's sites, in the structure's order.", "The formation energy is relative to bcc V, fcc Pt and hcp Zn.", "Our list of phases has no other structure of this formula, so none was compared.", "r²SCAN can give a metal moments that are too large, or that the real one lacks, and can choose the wrong order."], "values": {"formation_energy_eV_per_atom": -0.407, "energy_above_hull_meV_per_atom": 78, "cohesive_energy_eV_per_atom": 5.23, "band_gap_eV": 0.0, "states_at_fermi_level_per_eV_per_atom": 0.84, "unenhanced_sommerfeld_coefficient_mJ_per_K2_per_mol_of_atoms": 1.98, "density_g_per_cm3": 17.79, "volume_Å3_per_atom": 14.78, "magnetic_order": "antiferromagnetic", "kind_of_order_is_decided_in_this_method": true, "net_moment_μB_per_formula_unit": 0.0, "formation_energy_with_spin_orbit_eV_per_atom": -0.389, "band_gap_with_spin_orbit_eV": 0.0, "states_at_fermi_level_with_spin_orbit_per_eV_per_atom": 0.79, "dimensions_of_bonding": 3, "is_polar": false, "nearest_neighbours_Å": {"Pt–Zn": 2.66, "V–Pt": 2.7, "Pt–Pt": 2.72}, "neighbours": {"V": "12 Pt at 2.70 to 2.79 Å [cuboctahedron]", "Pt1": "3 Zn (2 at 2.69 and 1 at 2.72 Å), 1 V at 2.71 Å and 8 Pt at 2.72 to 2.93 Å [cuboctahedron]", "Pt2": "3 Zn (1 at 2.66 and 2 at 2.81 Å), 1 V at 2.70 Å and 8 Pt at 2.73 to 2.83 Å [cuboctahedron]", "Pt3": "7 Pt at 2.72 to 2.82 Å, 3 Zn (1 at 2.73 and 2 at 2.76 Å) and 2 V at 2.75 Å [cuboctahedron]", "Pt4": "1 Zn at 2.68 Å, 9 Pt at 2.72 to 2.82 Å and 2 V at 2.79 Å [cuboctahedron]", "Zn": "10 Pt at 2.66 to 2.81 Å and 2 Zn at 2.84 Å [cuboctahedron]"}, "shortest_distances_of_other_pairs_Å": {"V–Zn": 3.86, "V–V": 3.93}, "lowest_mixture_of_other_formulas": [{"formula": "VPt9Zn2", "space_group": "P4/mmm", "share_of_atoms": 0.545, "formation_energy_eV_per_atom": -0.453, "structure_is_from": "Alexandria"}, {"formula": "VPt6Zn", "space_group": "P4/mmm", "share_of_atoms": 0.364, "formation_energy_eV_per_atom": -0.496, "structure_is_from": "Alexandria"}, {"formula": "PtZn", "space_group": "P4/mmm", "share_of_atoms": 0.091, "formation_energy_eV_per_atom": -0.632, "structure_is_from": "the Materials Project"}], "energy_above_that_mixture_meV_per_atom": 78}, "structure": {"cell": {"a": 13.959, "b": 3.929, "c": 6.19, "beta": 106.66}, "sites": [["V", "2a", 0, 0, 0], ["Pt", "4i", 0.096, 0, 0.4484], ["Pt", "4i", 0.1802, 0, 0.9216], ["Pt", "4i", 0.3635, 0, 0.8162], ["Pt", "4i", 0.4536, 0, 0.2744], ["Zn", "4i", 0.2761, 0, 0.3609]], "relaxed_in": "r²SCAN", "before_relaxation": {"source": "a calculated one from the Alexandria database", "space_group": "C2/m", "cell": {"a": 14.044, "b": 3.958, "c": 6.246, "beta": 106.69}, "sites": [["V", "2a", 0, 0, 0], ["Pt", "4i", 0.0955, 0, 0.447], ["Pt", "4i", 0.1803, 0, 0.9207], ["Pt", "4i", 0.3646, 0, 0.8193], ["Pt", "4i", 0.4545, 0, 0.2728], ["Zn", "4i", 0.2764, 0, 0.3618]]}}, "run_times": {"relaxation_and_ground_state": ["The learned potential PET-OMat, first guess at the structure, which DFT may not use (11 atoms): 7 s on 4 vCPUs (Intel Xeon).", "Our DFT code, r²SCAN single point, 2 runs (11 atoms): 16 s (200 k-points, light settings) and 24 s (72 k-points, spin-polarised) on 4 vCPUs (Intel Xeon).", "Our DFT code, r²SCAN single point, 12 runs (spin-polarised): from 10 s (11 atoms, 240 k-points, light settings) to 2.4 min (22 atoms, 336 k-points) on 16 vCPUs, summing to 6.5 min.", "Our DFT code, r²SCAN relaxation, 2 runs (spin-polarised): 29 s (11 atoms, 240 k-points, 5 steps) and 58 s (22 atoms, 5×5×5 k-mesh, 4 steps) on 16 vCPUs (Intel Xeon).", "Our DFT code, r²SCAN single point with band energies, 2 runs (22 atoms, 336 k-points, spin-polarised): 3.1 min (bands at 210 k-points) and 3.7 min (bands at 211 k-points) on 16 vCPUs (Intel Xeon).", "Our DFT code, r²SCAN single point with density of states (22 atoms, 4×4×4 k-mesh, 8×8×8 k-mesh for the density of states, spin-polarised): 70 s on 16 vCPUs (Intel Xeon).", "Our DFT code, r²SCAN+SOC single point with density of states (22 atoms, 4×4×4 k-mesh, 8×8×8 k-mesh for the density of states): 7.5 min on 16 vCPUs (Intel Xeon).", "Together these used 6.3 vCPU-hours."]}}